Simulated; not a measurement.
{"formula": "Sc3Zr3FeBi2", "space_group": "P-62m", "property": "relaxed structure and formation energy", "method": {"name": "r²SCAN", "program": "dft", "known_error": "On magnetic metals in our tests, it missed measured formation enthalpies by 0.08 eV per atom and volumes by 2% on average. Its competing phases and elements may have used any of our builds. Put on one zero, their energies agreed within 0.13 meV per atom in nine of ten, but about one magnetic run in fifty ended in another state."}, "notes": ["A learned potential took the relaxation's first steps, and DFT finished it. No distortion of lower symmetry was looked for, except any that an order of spins or orbitals brings, so the crystal may be unstable against one.", "The hull is built from a list of measured and predicted phases of these elements, in the same method. Most of those were relaxed by a learned potential and then loosely by DFT, which in a few left the potential's cell as it was.", "In our tests the cohesive energies of 22 transition metals missed by 0.4 eV per atom on average, and a compound carries its elements' errors in proportion.", "Without spin–orbit coupling, which lowers free atoms of Tl, Pb, Bi and Po, the cohesive energy is too high.", "The states at the Fermi level are averaged over about 0.1 eV.", "Our list of phases has no other structure of this formula, so none was compared.", "r²SCAN puts the magnetic metals Cr, Fe and Co too low in energy beside many of their compounds, so one that has been made can seem unstable, most of all where that element is among its competing phases. In our tests, the formation energies of CoSb, Co₂P, Zr₂Co, HfCo₂, FeGe, FeSi and Cr₃Si lay about 0.1 to 0.2 eV per atom above measured ones, but those of Pt's alloys with Cr or Fe (CrPt₃, FePt, FePt₃ and Fe₃Pt) lay about as far below.", "r²SCAN can give a metal moments that are too large, or that the real one lacks, and can choose the wrong order."], "values": {"formation_energy_eV_per_atom": -0.345, "energy_above_hull_meV_per_atom": 111, "cohesive_energy_eV_per_atom": 4.61, "band_gap_eV": 0.0, "states_at_fermi_level_per_eV_per_atom": 0.54, "unenhanced_sommerfeld_coefficient_mJ_per_K2_per_mol_of_atoms": 1.28, "density_g_per_cm3": 7.28, "volume_Å3_per_atom": 22.36, "magnetic_order": "ferromagnetic", "kind_of_order_is_decided_in_this_method": true, "net_moment_μB_per_formula_unit": 1.13, "formation_energy_with_spin_orbit_eV_per_atom": -0.324, "band_gap_with_spin_orbit_eV": 0.0, "states_at_fermi_level_with_spin_orbit_per_eV_per_atom": 0.56, "dimensions_of_bonding": 3, "is_polar": false, "nearest_neighbours_Å": {"Sc–Fe": 2.67, "Zr–Fe": 3.0, "Sc–Bi": 3.03}, "neighbours": {"Sc": "2 Fe at 2.67 Å (92° apart), 2 Bi at 3.03 Å, 2 Sc at 3.21 Å and 6 Zr (4 at 3.25 and 2 at 3.50 Å)", "Zr": "1 Fe at 3.00 Å, 4 Bi at 3.08 Å and 6 Sc (4 at 3.25 and 2 at 3.50 Å)", "Fe": "6 Sc at 2.67 Å and 3 Zr at 3.00 Å", "Bi": "3 Sc at 3.03 Å and 6 Zr at 3.08 Å"}, "shortest_distances_of_other_pairs_Å": {"Zr–Zr": 3.84, "Fe–Fe": 3.84, "Bi–Bi": 3.84}, "lowest_mixture_of_other_formulas": [{"formula": "ScZr2Bi", "space_group": "Cmcm", "share_of_atoms": 0.467, "formation_energy_eV_per_atom": -0.455, "structure_is_from": "Alexandria"}, {"formula": "Sc2Bi", "space_group": "P4/nmm", "share_of_atoms": 0.317, "formation_energy_eV_per_atom": -0.66, "structure_is_by_analogy": true}, {"formula": "ZrFe2", "space_group": "Fd-3m", "share_of_atoms": 0.167, "formation_energy_eV_per_atom": -0.199, "structure_is_from": "the Materials Project"}, {"formula": "ScZr8", "space_group": "P6/mmm", "share_of_atoms": 0.05, "formation_energy_eV_per_atom": -0.02, "structure_is_by_analogy": true}], "energy_above_that_mixture_meV_per_atom": 111}, "structure": {"cell": {"a": 7.783, "c": 3.836}, "sites": [["Sc", "3f", 0.2382, 0, 0], ["Zr", "3g", 0.6139, 0, 0.5], ["Fe", "1b", 0, 0, 0.5], ["Bi", "2c", "1/3", "2/3", 0]], "relaxed_in": "r²SCAN", "before_relaxation": {"source": "a calculated one from the Open Quantum Materials Database", "space_group": "P-62m", "cell": {"a": 7.813, "c": 3.781}, "sites": [["Sc", "3f", 0.2333, 0, 0], ["Zr", "3g", 0.6188, 0, 0.5], ["Fe", "1b", 0, 0, 0.5], ["Bi", "2c", "1/3", "2/3", 0]]}}, "notes_on_the_results": {"notes": ["The values with spin–orbit coupling rest on a further run, with no atom moved and the spins started along c. All the others leave it out. In our tests on four compounds of Pb, formation energies lay 0.12 eV per atom below measured enthalpies on average without the coupling, and 0.03 below with it. The coupling's change in the states at the Fermi level is only rough, above all near a band's edge, since its tetrahedra aren't corrected for the bands' curvature.", "The formation energy is relative to hcp Sc (ferromagnetic in r²SCAN, unlike the real metal; the moments lower that metal by about 40 meV per Sc atom), ω-Zr (lower in r²SCAN than its usual form), ferromagnetic bcc Fe and rhombohedral Bi."]}, "run_times": {"relaxation_and_ground_state": ["The learned potential PET-OMat, first guess at the structure, which DFT may not use (9 atoms): 7 s on 4 vCPUs (Intel Xeon).", "r²SCAN single point, 6 runs (9 atoms): from 23 s (250 k-points, light settings) to 62 s (624 k-points, spin-polarised) on 4 vCPUs (Intel Xeon), summing to 4.2 min.", "r²SCAN single point, 7 runs (spin-polarised): from 25 s (18 atoms, 180 k-points, light settings) to 2.2 min (36 atoms, 120 k-points, light settings) on 16 vCPUs, summing to 8.5 min.", "r²SCAN relaxation, 2 runs (spin-polarised, 5 steps): 14 s (9 atoms, 250 k-points) and 24 s (18 atoms, 120 k-points) on 16 vCPUs (AMD EPYC).", "r²SCAN single point with band energies (9 atoms, 624 k-points, bands at 128 k-points, spin-polarised): 64 s on 16 vCPUs (Intel Xeon).", "r²SCAN single point with density of states (9 atoms, 128 k-points, 1,024-point k-mesh for the density of states, spin-polarised): 22 s on 16 vCPUs (Intel Xeon).", "r²SCAN+SOC single point with density of states (9 atoms, 128 k-points, 1,024-point k-mesh for the density of states): 1.9 min on 16 vCPUs (Intel Xeon).", "Together these used 3.6 vCPU-hours."]}}